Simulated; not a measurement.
{"formula": "TbFeC2", "space_group": "Amm2", "property": "electron–phonon coupling and superconductivity", "method": {"name": "An attempt at harmonic phonons and their coupling to the electrons by linear response in r²SCAN, without spin–orbit coupling, and then at the isotropic Eliashberg equations, with an assumed μ* of 0.13, the conventional value (arXiv:cond-mat/9604124), which we take at the phonons' root mean square energy", "program": "our DFT code", "known_error": "In our tests on 39 superconductors it gave 0.3 to 5.5 times the measured transition temperature, and typically 1.3 times, on 20 its λ was typically 1.5 times the value inferred from experiment, and a few metals that hardly superconduct, or don't, got transitions of up to 12 K, but no crystal in those tests has 4f moments."}, "notes": ["Spin fluctuations are left out, and if they are strong here they would lower the transition, or remove it. The 4f moments of Tb, which would break the pairs and could remove any transition, are left out.", "The remaining notes are on the crystal's structure and ground state.", "Tb is calculated as trivalent, with its 4f electrons held in the core, so their moment and levels are left out. Its PAW file is pslibrary's, regenerated with an added f projector that was set by agreement with VASP.", "r²SCAN puts the magnetic metals Cr, Fe and Co too low in energy beside many of their compounds, so one that has been made can seem unstable, most of all where that element is among its competing phases.", "r²SCAN can give a metal moments that are too large, or that the real one lacks, and can choose the wrong order."], "caution": "Some of these results are doubtful; see the notes after them.", "structure": {"cell": {"a": 3.759, "b": 4.521, "c": 5.895}, "sites": [["Tb", "2a", 0, 0, 0], ["Fe", "2b", 0.5, 0, 0.4066], ["C", "4e", 0.5, 0.1561, 0.7166]], "relaxed_in": "r²SCAN", "starting_structure": "a calculated one from the Materials Project"}, "values": {"electron_phonon_coupling_lambda": null, "superconducting_temperature_without_4f_moments_K": null}, "ground_state": {"method": "r²SCAN", "program": "our DFT code", "energy_above_hull_meV_per_atom": 15, "magnetic_order_without_4f_moments": "antiferromagnetic"}, "notes_on_the_results": {"notes": ["No value is given. The ground state has moments, which a run in PBEsol didn't keep, and this calculation is of the crystal without them.", "The run for the linear response has 19.9 times as many states at the Fermi level as the ground state's, so its coupling could be that of another state. Relaxed again, its volume is 2.9% smaller. The run's numbers follow all the same. They may be far off.", "Our DFT code relaxed the crystal again in r²SCAN, where its volume is 2.9% smaller. Linear response gave its harmonic phonons and their coupling to the electrons, on a mesh that stands for a supercell 11 Å wide. The electrons' smearing of 0.4 eV, with which the phonons were calculated, can hide a weak charge-density wave. For the sums over the Fermi surface, the phonons and their coupling were interpolated onto a much denser mesh.", "Coupling: λ = 0.76, with 0.66 states per eV per atom at r²SCAN's Fermi level. The density of states is averaged over much less than 0.1 eV, and a mean over that range differs from it. The phonons that couple have a logarithmic mean of 28.1 meV and a root mean square of 45.7 meV, so λ⟨ω²⟩ = 1586 meV². That product goes inversely as the mass of the atoms that move, so it weighs light atoms most, and compares the strength of scattering only between crystals of like masses. The highest phonon is 150.2 meV.", "Phonons under 26.5 meV give half of λ. By wavevector, the 35% of the zone that couples most strongly gives half. The three lowest of the 12 branches give 31%. By the atoms that move, Tb gives 0.23, Fe gives 0.24 and C gives 0.29.", "Transition: the isotropic Eliashberg equations give 9.4 K with an assumed repulsion of μ* = 0.13 at the phonons' root mean square energy, 12.5 K with 0.10 and 6.8 K with 0.16. McMillan's formula gives 10.8 K, and Allen and Dynes's 11.3 K.", "The anisotropic equations, which let the gap vary over the Fermi surface as it can in a clean crystal, and follow the density of states away from the Fermi level, give 14.7 K. At a quarter of that temperature, the middle 90% of the states at the Fermi level have gaps of 0.46 to 2.85 meV, a spread of 127% of their mean.", "The coupling makes the electrons 1 + λ = 1.76 times as heavy, and with that their heat capacity over the temperature is γ = 10.90 mJ/(mol K²) per formula unit. The bands alone give a plasma energy of E = 3.6 eV and a Fermi speed of v = 0.30 × 10⁶ m/s, in the mean over directions. Without defects, the London penetration depth is then ħc√(1 + λ)/E = 73 nm. Mitrović's fit gives a superconducting gap of Δ = 1.47 meV for the isotropic transition, and so a coherence length of ħv/(πΔ(1 + λ)) = 24.2 nm.", "With an eighth of the points on the mesh for the Fermi surface, λ comes out 2% lower, and the transition 0.4 K lower. The full mesh's density of states is within 3% of the converged one. The phonons' own mesh wasn't refined. The phonons were calculated directly at none of the wavevectors that would double the primitive cell, so an instability there could be missed.", "The remaining notes are on the crystal's structure and ground state.", "In its magnetic order, a distortion shifts atoms by up to 0.03 Å, which is averaged out in the structure that is given."]}, "run_times": {"this_property": ["Our DFT code, r²SCAN single point (4 atoms, 180 k-points): 8 s on 4 vCPUs (Intel Xeon).", "Our DFT code, r²SCAN relaxation (4 atoms, 800 k-points, 6 steps): 10 s on 4 vCPUs (AMD EPYC).", "Our DFT code, r²SCAN relaxation (4 atoms, 4,536 k-points, 3 steps): 15 s on 16 vCPUs (AMD EPYC).", "Our DFT code, r²SCAN DFPT electron–phonon coupling with its ground state, Boltzmann resistivity and Eliashberg equations (4 atoms, 9×9×9 k-mesh, 3×3×3 q-mesh, 22×22×22 fine k- and q-mesh): 15 min on 16 vCPUs (AMD EPYC).", "Together these used 4.1 vCPU-hours."]}}